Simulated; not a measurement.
{"formula": "Ca2Pd2Cu", "space_group": "Immm", "property": "plasma frequency and Fermi velocity", "method": {"name": "r²SCAN", "program": "The DFT code and BoltzTraP2 26.3.1", "known_error": "In our tests on 28 metals, its plasma frequencies missed the measured ones by 13% in the median and were mostly too high, most of all in the magnets Fe and FeSn, at 1.7 and 2.6 times the measured."}, "notes": ["BoltzTraP2 interpolated the bands from 331 irreducible k-points. The sums over the Fermi surface are at 300 K, without spin–orbit coupling. The plasma frequency is Drude's, unscreened. All electrons are taken to have one mean free path λ, which isn't calculated. Correlations that make electrons heavier are left out."], "structure": {"cell": {"a": 4.26, "b": 5.615, "c": 8.583}, "sites": [["Ca", "4i", 0, 0, 0.3017], ["Pd", "4g", 0, 0.2541, 0], ["Cu", "2b", 0, 0.5, 0.5]], "relaxed_in": "r²SCAN", "starting_structure": "a calculated one from the Alexandria database"}, "values": {"plasma_frequency_eV": 4.77, "rms_fermi_velocity_1e5_m_per_s": 7.6, "resistivity_times_mean_free_path_1e-16_ohm_m2": 16.7, "lowest_plasma_frequency_eV": 4.17, "highest_plasma_frequency_eV": 5.1, "resistivity_times_mean_free_path_along_best_axis_1e-16_ohm_m2": 14.5, "resistivity_times_mean_free_path_along_worst_axis_1e-16_ohm_m2": 21.0}, "ground_state": {"method": "r²SCAN", "program": "dft", "energy_above_hull_meV_per_atom": 0, "magnetic_order": "none"}, "notes_on_the_results": {"notes": ["The plasma frequency is 5.10 eV along a, 4.98 along b and 4.17 along c, with a root mean square of 4.77. On their own k-mesh, these sums have 0.31 states per eV and atom at the Fermi level.", "The resistivity times λ is 14.5 × 10⁻¹⁶ Ω m² along a, 16.0 along b and 21.0 along c, with a harmonic mean of 16.7."]}, "run_times": {"this_property": ["r²SCAN single point with band energies, 3 runs (5 atoms, 576 k-points): from 18 s (bands at 132 k-points) to 26 s (bands at 320 k-points) on 4 vCPUs (AMD EPYC), summing to 64 s.", "BoltzTraP2, band interpolation and Boltzmann transport, 2 runs (5 atoms, 3 bands): 7 s (132 irreducible k-points) and 8 s (331 irreducible k-points) on 4 vCPUs (AMD EPYC).", "Together these used 5.3 vCPU-minutes."]}}